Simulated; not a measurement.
{"formula": "SrCuNiF6", "space_group": "C2", "property": "lattice thermal conductivity", "of": {"temperature_K": 300}, "method": {"name": "harmonic phonons by finite displacements in r²SCAN+U", "program": "Our DFT code for the forces and phonopy 4.13 for the interpolation, with our own scripts for the force constants and sums", "known_error": "In our tests of r²SCAN, 11 of 136 crystals with a measured structure had an imaginary mode, and in 7 crystals whose lowest mode was at 20i to 73i cm⁻¹, VASP's lay within 9 cm⁻¹ of it."}, "notes": ["Wavevectors q are in the reciprocal axes of the conventional cell. After ≡ comes the shortest equivalent one.", "The remaining notes are on the crystal's structure and ground state.", "r²SCAN+U can choose the wrong magnetic order, or give one to a crystal that really has none."], "caution": "The crystal's structure or ground state is in some doubt; see the notes after the results.", "structure": {"cell": {"a": 5.41, "b": 8.868, "c": 5.253, "beta": 92.26}, "sites": [["Sr", "2a", 0, 0, 0], ["Cu", "2b", 0, 0.3266, 0.5], ["Ni", "2b", 0, 0.6634, 0.5], ["F", "4c", 0.1348, 0.4877, 0.7098], ["F", "4c", 0.1662, 0.8072, 0.7351], ["F", "4c", 0.1815, 0.1744, 0.6933]], "relaxed_in": "r²SCAN+U (U = 2.4 eV on Ni)", "starting_structure": "a calculated one from the Alexandria database"}, "values": {"conductivity_W_per_m_K": null}, "ground_state": {"method": "r²SCAN+U", "program": "our DFT code", "energy_above_hull_meV_per_atom": 42, "magnetic_order": "antiferromagnetic"}, "notes_on_the_results": {"notes": ["No conductivity was calculated, since the Boltzmann equation needs every phonon to be real.", "There are imaginary modes at 1 of the 6 wavevectors that were calculated. The lowest calculated mode is 22i cm⁻¹ at q = (1, 0, 1/2) ≡ (0, 1, 1/2). It has 45% of its kinetic energy on F, 35% on Sr, 10% on Cu and 10% on Ni. F moves furthest. So the crystal would probably distort at 0 K, unless zero-point motion prevents it. Heat can make such a structure stable, which harmonic phonons can't show.", "The remaining notes are on the crystal's structure and ground state.", "The crystal has moments on Cu, which has no U, and in our tests on such compounds the gap in r²SCAN+U was typically a third of HSE06's."]}, "run_times": {"this_property": ["Our DFT code, r²SCAN+U single point, 131 runs (spin-polarised): from 16 s (18 atoms, 96 k-points) to 59 s (36 atoms, 48 k-points) on 16 vCPUs, summing to 81 min.", "Our DFT code, PBEsol+U single point, 4 runs (18 atoms, spin-polarised): from 14 s (24 k-points, light settings) to 24 s (36 k-points) on 4 vCPUs (AMD EPYC), summing to 73 s.", "Our DFT code, PBEsol+U single point (18 atoms, 150 k-points, spin-polarised): 18 s on 16 vCPUs (AMD EPYC).", "Our DFT code, PBEsol+U search for the lowest filling of the orbitals, 2 runs (18 atoms, 12 k-points, spin-polarised, light settings): 12 to 42 s each on 4 vCPUs (AMD EPYC).", "Our DFT code, PBEsol+U relaxation (18 atoms, 36 k-points, spin-polarised, 6 steps): 18 s on 16 vCPUs (AMD EPYC).", "Our DFT code, PBEsol+U single point with band energies, 2 runs (18 atoms, 150 k-points, spin-polarised): 21 s (bands at 10 k-points) and 39 s (bands at 95 k-points) on 16 vCPUs (AMD EPYC).", "Our DFT code, PBEsol+U DFPT permittivity and Born charges with their ground state (18 atoms, 36 k-points, further k-points of its own for the field's response, spin-polarised): 33 s on 16 vCPUs (AMD EPYC).", "phonopy, phonon spectrum and thermal properties from given force constants (9 atoms): 3 s on 4 vCPUs (AMD EPYC).", "phonopy, phonon density of states from given force constants (9 atoms): 3 s on 4 vCPUs (AMD EPYC).", "Together these used 22 vCPU-hours."]}}